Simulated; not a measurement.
{"series": "The residual resistivity of carbides with vacancies on sites of C, about 6 for each 100 of all the crystal's sites", "what_changes": "the host", "about": "These values are gathered from the members' own records, and the series may have further members that aren't given here. A pair of members is compared in the methods that have both. The methods disagree on it if two put it in opposite orders, each by more than any stated margin, and it's otherwise too close to tell if one is within that margin. Signs are counted likewise. A percentage is null where the mean size is within the margin. Agreement between methods doesn't show that they're right.", "quantities": [{"quantity": "the residual resistivity, in µΩ·cm", "methods_and_checks": ["The Kubo–Greenwood formula on plane-wave DFT in VASP, with our own extrapolation from an added scattering rate η to none, in three random supercells of about 200 sites, with their atoms at rest after relaxations by a learned potential and then PBEsol. The cells' scatter leaves a value unsure by several per cent or more, in all the methods alike, so close members' order is unsure. We didn't calculate whether a crystal would hold so much disorder. We compared about 680 of our results with about 3 defects for each 100 sites, in PBEsol, with the dilute limit by another method and program, which they needn't match exactly. In hosts with ample carriers, about 530 defects with no spin gave a median of 0.99 times that limit, with four fifths between 0.78 and 1.22 times, and all between 0.3 and 2.5. Another 70 weak scatterers, whose limit is under 5 µΩ·cm, gave 0.8 to 2.3 times, and 34 that were run with spin 0.2 to 1.9. In semimetals and other hosts with few carriers, 46 gave 0.1 to 3.3 times. That leaves out the cases that we call unresolved and ten whose guests lay in another place, and no larger amount was compared. The functionals share these errors, so their spread is no bound on them. This method narrowly passed its lab check on crystals. r²SCAN (or PBEsol, for three with moments) was off by a factor of 1.32 on average, where our limit for passing is 1.35, against the measured residual resistivities of 21 crystals with 2 to 26% of vacancies or solutes. It gave 0.6 to 1.3 times the measured value, but 3.5 times for one nitride whose perfect crystal is unstable. It put in the right order all ten pairs that differ only in amount, and whose measured values differ by over 20%. None had interstitials or exchanged atoms, and none was of NiAl, TiN, Ru, Mo, Rh or Ir."], "members": [{"member": "TaC (rock salt), with 5.8 for each 100 of all its sites, which is 12% of its C sites", "r²SCAN": 80.7, "PBEsol": 80.4, "LDA": 79.8}, {"member": "TiC (rock salt), with 5.8 for each 100 of all its sites, which is 12% of its C sites", "r²SCAN": 208.0, "PBEsol": 201.0, "LDA": 200.0}, {"member": "WC (WC type), with 5.9 for each 100 of all its sites, which is 12% of its C sites", "note": "In r²SCAN, PBEsol and LDA a higher range of η moves the value by over 20%.", "r²SCAN": 113.0, "PBEsol": 113.0, "LDA": 110.0}], "agreement": {"margin": 2.0, "all methods": {"on_each_member's_sign": {"agree": 3, "disagree": 0}, "on_each_pair's_order": {"agree": 3, "disagree": 0}}, "PBEsol against r²SCAN": {"on_each_member's_sign": {"agree": 3, "disagree": 0}, "on_each_pair's_order": {"agree": 3, "disagree": 0}, "mean_difference": -2.43, "mean_absolute_difference_as_percent_of_the_mean_size": 1.8, "mean_absolute_difference_in_changes_between_members_as_percent_of_their_mean_size": 5.5}, "LDA against r²SCAN": {"on_each_member's_sign": {"agree": 3, "disagree": 0}, "on_each_pair's_order": {"agree": 3, "disagree": 0}, "mean_difference": -3.97, "mean_absolute_difference_as_percent_of_the_mean_size": 3.0, "mean_absolute_difference_in_changes_between_members_as_percent_of_their_mean_size": 5.6}}}]}